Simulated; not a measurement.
{"formula": "YF3", "space_group": "P6_3/m", "property": "point defect", "of": {"defect": "interstitial Y"}, "method": {"name": "HSE06 supercell at one k-point, with the atoms held where r²SCAN left them after a search in PBEsol, and corrected for its size", "program": "VASP 6.6.1, with our DFT code for the band gap and the permittivities, and pydefect 0.10.1 for the correction"}, "notes": ["Charges from +3 to −3 were calculated, in a supercell of 72 atoms whose images lie 10.2 Å apart. There, at one mean-value k-point, away from Γ, VASP relaxed 18 defect structures with PBEsol, and then, with r²SCAN, the best at each charge that the defect held. A relaxation stops, often at its first step in the second functional, once it is predicted to gain under 4 meV more in the first or 8 meV in the second, and that gain is counted. One that runs out of steps may have up to 50 meV left. The size correction (after Kumagai and Oba) uses a static permittivity of 6.4 to 9.0 by axis.", "Each charge's spin was chosen at a k-point that splits degenerate levels, and in PBEsol unless another came close there, so a higher one may be the true one. Only the nearest neighbours are listed, so longer bonds may be left out.", "The remaining notes are on the crystal's structure and ground state.", "The gap of a halide in r²SCAN is typically 25 to 35% too narrow, by our tests."], "caution": "Some of these results are doubtful; see the notes after them.", "structure": {"cell": {"a": 5.872, "c": 3.576}, "sites": [["Y", "2c", "1/3", "2/3", 0.25], ["F", "6h", 0.4053, 0.0855, 0.25]], "relaxed_in": "r²SCAN", "starting_structure": "a calculated one from the Open Quantum Materials Database"}, "values": {"host_band_gap_eV": 10.43, "stable_charges": null, "transition_levels": [{"charges": "+3/+2", "above_valence_band_eV": 7.95, "below_conduction_band_eV": 2.48}, {"charges": "+2/0", "above_valence_band_eV": 8.21, "below_conduction_band_eV": 2.22}, {"charges": "0/-3", "above_valence_band_eV": null, "below_conduction_band_eV": null}]}, "ground_state": {"method": "r²SCAN", "program": "our DFT code", "energy_above_hull_meV_per_atom": 18, "magnetic_order": "none"}, "notes_on_the_results": {"notes": ["VASP then ran HSE06 on seven of the defect's structures and on the perfect cell, with the atoms held. Those are the states that were stable in r²SCAN or might become so, and the hybrid hasn't tested any other charge. The valence-band top is the perfect cell's highest level, moved by r²SCAN's step from its k-point to the true top, and the gap of 10.4 eV is HSE06's by our DFT code.", "The study in r²SCAN has these doubts. The closed shell at a charge of −1 came out unstable beside a stable open one, from whose structure it wasn't started. So a lower form or spin of it may have been missed, and its energy and levels aren't settled. The hybrid ran only on its structures, so a level beside a charge of −1 isn't settled here either.", "As the Fermi level rises through the gap, the defect's charge seems to go from +3 to +2, then 0, then −3. (+3/+2) lies 7.95 eV above the valence-band top and 2.48 eV below the conduction-band bottom. (+2/0) lies 8.21 eV above the valence-band top and 2.22 eV below the conduction-band bottom. It takes more than one electron at once (negative U), and there the charge +1 lies 0.11 eV higher. (0/−3) isn't settled, and came out 9.55 eV above the valence-band top and 0.88 eV below the conduction-band bottom. It takes more than one electron at once (negative U), and there the charge −1 lies 1.02 eV higher and −2 lies 0.08 eV higher.", "Counting from the valence-band top, the study from r²SCAN's energies, in the same gap, has (+3/+2) at 7.87 eV; (+2/+1) at 8.15 eV; (+1/0) at 8.21 eV; (0/−3) at 9.58 eV. Not all of that study's levels are settled.", "At a charge of +3, it has 9 F at 2.23 to 2.38 Å. At a charge of +2, with one unpaired electron and 82% of the atoms' spin on one Y, it has 6 F at 2.24 to 2.30 Å. At a charge of 0, with one unpaired electron and 62% of the atoms' spin on two Y, it has 6 F at 2.09 to 2.51 Å, and one F atom has moved 2.2 Å off its site. At a charge of −3, it has 5 F at 2.13 to 2.50 Å, and 2 F atoms have moved 2.2 to 2.5 Å off their sites.", "HSE06 often makes so wide a gap too narrow, by a few tenths of an eV or, in the widest, by over 2 eV, so levels may lie further from one edge or both than is given, and one just inside the true gap may be missed.", "The remaining notes are on the crystal's structure and ground state.", "The crystal lies 18 meV per atom above another structure of this formula, a measured one (COD 4124705) in space group Pnma."], "on_the_method": {"known_error": "This sort of defect wasn't checked systematically, but donors' levels deeper than 0.1 eV were 0.3 eV from measured ones on average, and anion vacancies' 0.5 eV."}}, "run_times": {"this_property": ["Our DFT code, r²SCAN single point (8 atoms, 112 k-points): 5 s on 4 vCPUs (AMD EPYC).", "Our DFT code, HSE06 single point with band energies (8 atoms, 96 k-points, bands at 1 k-point): 14 s on 16 vCPUs (AMD EPYC).", "Our DFT code, r²SCAN single point with band energies (8 atoms, 200 k-points, bands at 4 k-points): 6 s on 4 vCPUs (AMD EPYC).", "Our DFT code, r²SCAN DFPT Γ-point phonons, permittivity and Born charges with their ground state (8 atoms, 112 k-points, further k-points of its own for the field's response): 13 s on 16 vCPUs (AMD EPYC).", "pydefect, finite-size charge corrections, 29 runs: 2 to 3 s each on 4 vCPUs, summing to 71 s.", "Its runs, timed or not, include those on the perfect crystal, and the semilocal search for the defect's structures."]}}